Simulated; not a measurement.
{"formula": "HfAu2", "space_group": "I4/mmm", "property": "relaxed structure and ground state", "method": {"name": "optB88-vdW", "program": "VASP 6.6.1", "in_general": "The crystal is relaxed with density functional theory in VASP, a plane-wave PAW code, using optB88-vdW, a nonlocal van der Waals functional, with spin. DFT starts from a learned potential's guess (PET-MAD or PET-OMat) where that lies near the starting structure, and from the starting structure too where the guess goes far. A few collinear magnetic orders are tried wherever a moment survives, and the relaxation keeps the starting symmetry unless such an order lowers it. All this is at 0 K, for perfectly ordered crystals, without zero-point energy, spin–orbit coupling or a Hubbard U. VASP gives the energies, forces and stresses, and our own optimiser moves the atoms and the cell, with the stress corrected for the finite cutoff."}, "structure": {"cell": {"a": 3.573, "c": 8.76}, "sites": [["Hf", "2a", 0, 0, 0], ["Au", "4e", 0, 0, 0.3334]], "relaxed_in": "optB88-vdW", "starting_structure": "a calculated one from the Materials Project", "before_relaxation": {"space_group": "I4/mmm", "cell": {"a": 3.546, "c": 8.713}, "sites": [["Hf", "2a", 0, 0, 0], ["Au", "4e", 0, 0, 0.3326]]}}, "values": {"volume_Å3_per_atom": 18.64, "density_g_per_cm3": 17.0, "formation_energy_eV_per_atom": -0.593, "band_gap_eV": 0.0, "magnetic_order": "none"}, "notes_on_the_results": {"notes": ["Relaxed HfAu₂: space group I4/mmm, 3 atoms in the primitive cell, 18.64 Å³ per atom, 17.00 g/cm³", "Neighbours: Hf has 10 Au at 2.92 Å and 4 Hf at 3.57 Å. Au has 5 Hf at 2.92 Å and 5 Au at 2.92 Å.", "Formation energy: −0.593 eV per atom, from hcp Hf (space group P6_3/mmc) and fcc Au (space group Fm-3m).", "Magnetism: no moments. No lower state came from starting with parallel spins.", "Band gap (optB88-vdW): none, so it is a metal. The density of states at the Fermi level, averaged over about 0.1 eV, is 0.58 per eV per atom."]}, "run_times": {"this_calculation": ["VASP, optB88-vdW single point, 3 runs (3 atoms, light settings): from 18 s (400 k-points) to 58 s (400 k-points, spin-polarised) on 16 vCPUs, summing to 1.7 min.", "The learned potential PET-OMat, finite-difference Hessian to precondition DFT's relaxation, 2 runs (3 atoms): 7 to 8 s each on 4 vCPUs (Intel Xeon).", "VASP, optB88-vdW relaxation, 2 runs (3 atoms, 3 steps): 94 s (400 k-points) and 2.9 min (1,944 k-points) on 16 vCPUs.", "VASP, optB88-vdW single point with band energies (3 atoms, 864 k-points, bands at 184 k-points): 49 s on 16 vCPUs (AMD EPYC).", "Together these used 1.9 vCPU-hours."]}}